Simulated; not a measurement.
{"formula": "CuNi2IrO6", "space_group": "R3", "property": "magnetic ground state among collinear orders", "method": {"name": "r²SCAN+U (U = 2.4 eV on Ni)", "program": "dft", "known_error": "On oxides and halides with a U in our tests, it told rightly whether a magnet has a net moment or is an antiferromagnet in 158 of 184, missed measured ordered moments by 0.3 μB on average, and gave an order to 10 of 11 that really have none. Its competing phases and elements may have used any of our builds. Put on one zero, their energies agreed within 0.13 meV per atom in nine of ten, but about one magnetic run in fifty ended in another state."}, "notes": ["The moments are spins alone, and a site's is that within a sphere whose radius is about 0.4 of its atom's shortest bond. That holds only a third to three quarters of a 4d or 5d ion's spin.", "A label such as Ni1 counts that element's sites, in the structure's order.", "The values with spin–orbit coupling rest on a further run, with no atom moved and the spins started along c. All the others leave it out.", "The polarisation is averaged over about 0.1 eV, and is negative since it favours the spin of the negative moments.", "r²SCAN binds monovalent Cu in oxides too weakly against divalent Cu and the metal, by about 0.1 eV for each Cu atom in our test against measurement. So it makes Cu₂O unstable against CuO and Cu, though the real one is stable.", "The magnetic orders were compared without spin–orbit coupling, which is strong on Ir, and can change which is lowest."], "caution": "Some of these results are doubtful; see the notes after them.", "structure": {"cell": {"a": 5.045, "c": 13.632}, "sites": [["Cu", "3a", 0, 0, 0], ["Ni", "3a", 0, 0, 0.2015], ["Ni", "3a", 0, 0, 0.7081], ["Ir", "3a", 0, 0, 0.5083], ["O", "9b", 0.0018, 0.6996, 0.602], ["O", "9b", 0.0142, 0.3614, 0.7715]], "relaxed_in": "r²SCAN+U (U = 2.4 eV on Ni)", "starting_structure": "a calculated one from the Alexandria database"}, "values": {"magnetic_order": "ferrimagnetic", "kind_of_order_is_decided_in_this_method": true, "net_moment_μB_per_formula_unit": 0.0, "site_moments_μB": {"Cu": 0.82, "Ni1": -1.53, "Ni2": -1.54, "Ir": 0.86, "O1": 0.15, "O2": 0.21}, "spin_polarisation_at_fermi_level_percent": -98, "whole_band_gap_of_the_insulating_spin_eV": 3.04, "with_spin_orbit": {"sizes_of_spin_moments_μB": {"Cu": 0.81, "Ni": 1.54, "Ir": 0.78, "O": 0.17}, "net_spin_moment_μB_per_formula_unit": 0.21}, "without_it_on_the_same_k_points": {"sizes_of_spin_moments_μB": {"Cu": 0.81, "Ni": 1.54, "Ir": 0.86, "O": 0.18}, "net_spin_moment_μB_per_formula_unit": 0.0}, "list_of_orders": [{"order": "the ground state's order (spins opposed in all of the Ir–Ni2 pairs at 2.72 Å, all of the Cu–Ni1 pairs at 2.75 Å, all of the Ir–Ni1 pairs at 2.94 Å, none of the Cu–Ir pairs at 3.62 Å, none of the Ni1–Ni2 pairs at 3.72 Å and none of the Cu–Ir pairs at 3.74 Å)", "energy_meV_per_magnetic_atom": -15.6}, {"order": "parallel spins on Cu, Ni1 and Ni2 with Ir opposed (0.4 μB on Ir)", "energy_meV_per_magnetic_atom": 0}, {"order": "spins opposed in all of the Ir–Ni2 pairs at 2.72 Å, all of the Cu–Ni1 pairs at 2.75 Å, 2/3 of the Ir–Ni1 pairs at 2.94 Å, 2/3 of the Cu–Ir pairs at 3.62 Å, 1/3 of the Ni1–Ni2 pairs at 3.72 Å and 1/3 of the Cu–Ir pairs at 3.74 Å", "energy_meV_per_magnetic_atom": 3.0}]}, "ground_state": {"method": "r²SCAN+U", "program": "dft", "energy_above_hull_meV_per_atom": 64}, "notes_on_the_results": {"notes": ["By their coarse meshes of k-points, the list's energies can be several meV off.", "Spins are opposed in all of the Ir–Ni2 pairs at 2.72 Å and in all of the Cu–Ni1 pairs at 2.75 Å.", "This is the lowest state found from 32 collinear starts. The list's distances and energies, per Cu or Ni or Ir atom, are from rougher runs with fewer k-points, on the structure relaxed from parallel spins. With the two compared states relaxed and with the full k-points, this state lies 19.4 meV per Cu or Ni or Ir atom below the state whose large Cu and Ni spins are parallel. The list leaves out further states, from +3.1 up.", "The electrons with a U may settle in several states, and this is the lowest that a search found in this cell.", "It is a half-metal, with its gap in the spin of the positive moments.", "The crystal comes out as a metal with its U, which suits insulators: a U favours moments, and an order of charges or orbitals that would open a gap can be missed.", "Spin–orbit coupling takes the ground state's density of states at the Fermi level from 0.17 to 0.22 per eV per atom."]}}